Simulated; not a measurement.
{"material": "amorphous SiO₂/largely crystalline HfO₂ with an oxide layer of 75% La and 25% Dy", "family": "dipole layers between amorphous silica and largely crystalline hafnia", "design": {"dopant": "La", "codopant": "Dy", "share": 25}, "added_cations_1e14_per_cm2": {"Dy": 1.81, "La": 5.44}, "method": "Learned potentials made this structure. NEP89 quenched the two films, and PET-MAD relaxed them, and then, with every mass set to 25 u, melted the middle of the stack at 5000 K, held it at 3200 K for 4.5 ps, cooled it to 1400 K in 9 ps and then to 100 K, and relaxed it. r²SCAN in our DFT code at 500 eV (PAW, Γ point, dipole correction) then relaxed it for up to 12 steps, towards 0.12 eV/Å. Atoms tagged 0 stayed where the potentials put them, and those tagged 2 moved as one body. The undoped stacks' and crystalline oxides' values were calculated beforehand in our DFT code, with the same PAW files. A threshold shift is the vacuum step of a blank, which is the same stack with a layer of HfO₂, less this stack's. The learned potential is poor for open 4f shells, so it melted Y in place of Dy, and only the DFT relaxation tells the two apart. There Dy is trivalent, with its 4f electrons held in the core, so their levels are left out of the gap.", "check_against_measurements": "This method missed its check: for six elements, differences between mean shifts were 0.32 V off, where 0.25 was allowed and predicting no change gives 0.44. That supports a large change's direction, and not its size. The other quantities are unchecked. Measured with Dy alone, in other stacks: about −0.25 V from a 1 nm cap, of which an unknown share reached the interface (Van Elshocht et al., Journal of Vacuum Science and Technology B 27, 209, 2009).", "limits": "There is no silicon channel, gate metal or fixed charge, and the layer was put at the interface by hand. The potentials have no explicit long-range electrostatics. PET-MAD's energies favour large dipoles more than r²SCAN's do, so it probably exaggerates differences between layers. The slab's free faces can set its gap. The melt's height is fixed by an assumed volume for each oxide, which the added thickness mostly repeats.", "note": "This is one small glass. Its step scatters from glass to glass by 0.6 to 1.2 V, depending on the layer, so only the mean of many is a prediction. A state's shares are as our DFT code divides it among the atoms, and another division would give other shares.", "caution": "Some of these results are doubtful; see the notes after them.", "zero_of_the_shifts": "The blank only adds HfO₂ to HfO₂, which should shift nothing, yet its vacuum step lies 0.26 ± 0.05 V from that of the stack with no layer, for an unknown cause. So the zero of these shifts is unsure by about that much, and those from the blank were mostly more negative than the measured ones.", "threshold_shift_of_all_cells_V": {"mean": -0.62, "standard_error": 0.06, "cells": 127, "mean_from_the_stack_with_no_layer": -0.359}, "r2SCAN": {"vacuum_step_hafnia_less_silica_eV": -1.753, "slab_gap_eV": 4.133, "highest_filled_state_shares": {"Si": 0.03, "O": 0.95, "Hf": 0.01, "Dy": 0.01, "La": 0.01}, "lowest_empty_state_shares": {"Si": 0.0, "O": 0.4, "Hf": 0.59, "Dy": 0.0, "La": 0.01}, "threshold_shift_V": -0.339, "largest_force_left_eV_per_angstrom": 0.08, "dopants": {"Dy": {"effective_coordination_number": 4.95, "oxygen_bond_angstrom": 2.255, "share_of_its_oxygens_on_Si": 0.3, "share_of_its_oxygens_on_Hf": 0.4}, "La": {"effective_coordination_number": 5.79, "oxygen_bond_angstrom": 2.459, "share_of_its_oxygens_on_Si": 0.32, "share_of_its_oxygens_on_Hf": 0.57}}, "Si_O_Si_bridges": 45, "oxygens_on_one_Si": 7, "O_O_bonds": 0}, "structure_from_the_learned_potentials": {"cell_angstrom": [10.5, 10.5, 30.0], "elements": "Si O Si Si Si O O O O Si O O Si O O O O O Si O O Si O O Si Si O Si O Si O O O O Si O O Si O Si O O O Si Si O Si Si Si O Si O O O Si O O O O O O O O Si O O O O O Si O O O Hf Hf Hf Hf Hf Hf O Hf O Hf O O O O O Hf Hf O O O O Hf O O O Hf O O O O O Hf O O O O Hf Hf Hf Hf O O O O O O O O Hf O Hf O O O Hf O O O O Hf O O O O Hf O Hf O O Hf O Dy O O La O O La La O La O O Dy La O O La O O O", "tags": "11110110001110111110001100100110001001000111100100111100011001000011011112122121111121212221122221111212121121221211221111211221112211222222122211111111111111111111", "positions_angstrom": [[9.177, 8.093, 13.416], [9.123, 9.58, 12.915], [6.153, 7.691, 13.613], [2.637, 7.845, 9.613], [8.864, 7.868, 6.629], [0.593, 2.692, 12.024], [1.948, 7.55, 11.06], [5.533, 2.681, 6.966], [7.373, 4.471, 6.326], [2.384, 2.802, 9.182], [2.301, 0.712, 12.786], [9.192, 4.22, 10.66], [5.148, 5.12, 12.163], [10.433, 10.126, 8.857], [5.243, 0.106, 10.834], [8.722, 0.998, 10.103], [8.372, 8.891, 10.589], [2.406, 1.652, 10.36], [7.57, 7.898, 9.576], [9.747, 3.645, 5.678], [7.304, 3.575, 8.771], [9.928, 2.061, 6.058], [6.06, 8.57, 9.374], [10.096, 7.126, 12.455], [4.35, 5.27, 9.086], [6.373, 3.944, 7.477], [3.467, 9.229, 9.586], [0.784, 9.171, 7.845], [3.167, 4.187, 8.967], [1.131, 6.678, 12.145], [0.105, 0.215, 11.425], [6.188, 0.344, 5.948], [8.029, 0.079, 7.793], [1.421, 7.861, 8.531], [0.272, 3.864, 10.917], [2.064, 2.247, 7.719], [4.922, 0.519, 8.3], [3.436, 0.893, 13.942], [10.311, 8.581, 6.708], [8.949, 4.845, 6.459], [3.718, 6.763, 9.166], [1.936, 6.551, 13.515], [5.725, 7.741, 15.182], [8.384, 4.768, 9.32], [4.981, 9.828, 9.459], [1.906, 10.106, 7.162], [2.13, 1.106, 6.585], [8.87, 10.371, 11.398], [5.07, 1.144, 6.8], [5.334, 5.141, 7.818], [5.954, 0.105, 12.276], [5.868, 9.142, 12.971], [4.976, 1.083, 13.206], [7.714, 6.209, 9.881], [7.746, 10.481, 6.187], [3.649, 1.097, 6.002], [9.071, 6.394, 5.954], [5.083, 5.086, 10.53], [3.94, 4.287, 12.826], [9.815, 1.931, 7.687], [0.899, 1.515, 5.587], [3.551, 10.126, 14.911], [9.45, 4.824, 8.016], [9.256, 0.728, 8.626], [8.181, 7.773, 8.114], [7.981, 8.925, 5.748], [0.948, 5.135, 11.66], [7.467, 0.579, 12.116], [8.751, 1.072, 5.47], [1.324, 1.238, 11.602], [7.724, 7.281, 13.357], [0.92, 3.491, 9.538], [9.684, 7.963, 14.94], [7.11, 9.146, 24.101], [8.952, 7.596, 19.139], [8.86, 6.562, 23.002], [5.358, 1.31, 22.999], [3.447, 5.029, 20.404], [5.358, 6.559, 23.003], [3.949, 7.922, 17.335], [7.235, 5.14, 20.409], [8.864, 1.108, 20.868], [8.821, 2.471, 19.221], [3.117, 5.744, 18.568], [1.857, 10.441, 24.47], [8.901, 6.415, 20.875], [0.113, 5.153, 22.522], [1.744, 3.774, 20.501], [0.11, 9.148, 24.102], [1.858, 6.56, 23.006], [0.106, 10.402, 22.517], [1.899, 0.802, 20.661], [4.078, 3.325, 19.531], [3.607, 10.397, 22.515], [0.11, 3.896, 24.103], [7.11, 2.423, 22.711], [1.857, 2.746, 24.527], [2.688, 8.778, 19.812], [8.33, 1.488, 15.796], [5.411, 1.091, 20.898], [6.508, 0.799, 15.962], [8.86, 7.997, 24.529], [1.388, 8.057, 16.628], [5.358, 10.438, 24.472], [10.088, 8.998, 16.597], [0.11, 7.679, 22.711], [5.302, 3.358, 16.943], [7.542, 5.139, 15.613], [8.857, 10.439, 24.476], [3.802, 10.29, 20.291], [8.86, 1.311, 23.001], [3.61, 9.146, 24.1], [0.016, 10.314, 20.3], [1.859, 8.0, 24.53], [5.586, 9.244, 19.679], [5.348, 5.882, 20.767], [7.111, 10.396, 22.516], [3.608, 7.672, 22.714], [8.301, 8.559, 17.459], [8.695, 9.119, 20.427], [4.027, 0.763, 18.494], [7.046, 10.357, 20.426], [0.109, 2.43, 22.708], [5.469, 2.304, 18.568], [3.72, 5.429, 15.47], [7.11, 7.673, 22.712], [8.856, 5.188, 24.473], [2.139, 7.499, 18.448], [8.967, 3.897, 20.67], [1.8, 6.339, 20.834], [5.359, 2.746, 24.526], [3.605, 5.145, 22.52], [0.175, 5.023, 20.326], [10.424, 3.762, 18.618], [7.107, 5.147, 22.518], [3.608, 2.423, 22.712], [5.357, 5.188, 24.476], [3.608, 3.895, 24.103], [8.861, 2.747, 24.529], [1.856, 1.312, 22.998], [6.883, 3.462, 19.419], [5.359, 7.998, 24.526], [7.109, 3.894, 24.101], [1.859, 5.189, 24.482], [2.25, 4.389, 14.263], [0.074, 4.534, 15.141], [9.919, 0.298, 15.954], [3.146, 7.848, 15.03], [7.555, 6.128, 18.642], [8.512, 2.84, 17.203], [1.913, 2.403, 18.698], [8.647, 4.762, 13.594], [3.226, 2.317, 14.7], [5.611, 3.086, 14.566], [0.166, 8.898, 18.788], [5.183, 6.672, 12.777], [9.37, 4.894, 16.881], [5.388, 5.758, 16.956], [10.395, 1.135, 18.856], [0.005, 6.342, 18.61], [5.698, 9.495, 17.129], [7.171, 0.951, 18.738], [8.028, 2.625, 14.278], [6.498, 4.426, 12.729]]}, "structure_after_r2SCAN": {"cell_angstrom": [10.5, 10.5, 30.0], "elements": "Si O Si Si Si O O O O Si O O Si O O O O O Si O O Si O O Si Si O Si O Si O O O O Si O O Si O Si O O O Si Si O Si Si Si O Si O O O Si O O O O O O O O Si O O O O O Si O O O Hf Hf Hf Hf Hf Hf O Hf O Hf O O O O O Hf Hf O O O O Hf O O O Hf O O O O O Hf O O O O Hf Hf Hf Hf O O O O O O O O Hf O Hf O O O Hf O O O O Hf O O O O Hf O Hf O O Hf O Dy O O La O O La La O La O O Dy La O O La O O O", "tags": "11110110001110111110001100100110001001000111100100111100011001000011011112122121111121212221122221111212121121221211221111211221112211222222122211111111111111111111", "positions_angstrom": [[9.27, 8.1, 13.307], [9.161, 9.61, 12.892], [6.28, 7.688, 13.448], [2.663, 7.872, 9.581], [8.864, 7.868, 6.629], [0.63, 2.769, 12.005], [2.037, 7.638, 11.058], [5.533, 2.681, 6.966], [7.373, 4.471, 6.326], [2.384, 2.802, 9.182], [2.313, 0.791, 12.816], [9.208, 4.231, 10.641], [5.241, 5.112, 12.091], [10.433, 10.126, 8.857], [5.277, 0.15, 10.787], [8.734, 1.032, 10.098], [8.39, 8.926, 10.572], [2.434, 1.683, 10.38], [7.586, 7.912, 9.579], [9.747, 3.645, 5.678], [7.304, 3.575, 8.771], [9.928, 2.061, 6.058], [6.073, 8.572, 9.379], [10.198, 7.177, 12.332], [4.35, 5.27, 9.086], [6.373, 3.944, 7.477], [3.49, 9.249, 9.546], [0.784, 9.171, 7.845], [3.167, 4.187, 8.967], [1.223, 6.692, 12.069], [0.126, 0.282, 11.427], [6.188, 0.344, 5.948], [8.029, 0.079, 7.793], [1.421, 7.861, 8.531], [0.297, 3.891, 10.855], [2.064, 2.247, 7.719], [4.922, 0.519, 8.3], [3.495, 0.937, 13.932], [10.311, 8.581, 6.708], [8.949, 4.845, 6.459], [3.718, 6.763, 9.166], [2.031, 6.516, 13.428], [5.945, 7.736, 15.036], [8.379, 4.776, 9.312], [5.004, 9.833, 9.44], [1.906, 10.106, 7.162], [2.13, 1.106, 6.585], [8.894, 10.409, 11.384], [5.07, 1.144, 6.8], [5.334, 5.141, 7.818], [5.985, 0.123, 12.218], [5.895, 9.137, 12.86], [5.009, 1.085, 13.153], [7.737, 6.224, 9.888], [7.746, 10.481, 6.187], [3.649, 1.097, 6.002], [9.071, 6.394, 5.954], [5.157, 5.081, 10.473], [4.044, 4.264, 12.735], [9.815, 1.931, 7.687], [0.899, 1.515, 5.587], [3.635, 10.162, 14.879], [9.45, 4.824, 8.016], [9.256, 0.728, 8.626], [8.181, 7.773, 8.114], [7.981, 8.925, 5.748], [1.001, 5.199, 11.482], [7.495, 0.61, 12.117], [8.751, 1.072, 5.47], [1.345, 1.298, 11.616], [7.831, 7.283, 13.165], [0.9, 3.458, 9.48], [9.791, 7.903, 14.812], [7.559, 9.12, 23.81], [9.361, 7.578, 18.904], [9.309, 6.536, 22.712], [5.806, 1.285, 22.709], [3.882, 5.02, 20.12], [5.807, 6.534, 22.713], [4.212, 7.981, 17.134], [7.67, 5.09, 20.129], [9.312, 1.074, 20.582], [9.27, 2.424, 18.946], [3.522, 5.755, 18.311], [2.306, 10.415, 24.18], [9.325, 6.38, 20.605], [0.562, 5.128, 22.232], [2.187, 3.776, 20.236], [0.558, 9.123, 23.811], [2.307, 6.535, 22.716], [0.554, 10.377, 22.227], [2.334, 0.83, 20.423], [4.518, 3.311, 19.288], [4.055, 10.372, 22.225], [0.558, 3.871, 23.813], [7.558, 2.398, 22.421], [2.305, 2.721, 24.237], [2.963, 8.847, 19.57], [8.625, 1.473, 15.529], [5.859, 1.068, 20.607], [6.779, 0.85, 15.752], [9.309, 7.972, 24.238], [1.654, 8.003, 16.377], [5.807, 10.413, 24.182], [10.377, 8.996, 16.364], [0.558, 7.653, 22.421], [5.632, 3.368, 16.755], [7.757, 5.141, 15.47], [9.305, 10.414, 24.186], [4.218, 10.251, 20.045], [9.309, 1.285, 22.711], [4.058, 9.121, 23.81], [0.478, 10.276, 20.027], [2.307, 7.975, 24.24], [5.974, 9.196, 19.463], [5.794, 5.866, 20.472], [7.559, 10.371, 22.226], [4.057, 7.647, 22.424], [8.614, 8.599, 17.3], [9.136, 9.088, 20.208], [4.439, 0.733, 18.247], [7.484, 10.308, 20.142], [0.557, 2.405, 22.418], [5.898, 2.265, 18.332], [3.924, 5.451, 15.348], [7.558, 7.648, 22.422], [9.304, 5.163, 24.183], [2.475, 7.502, 18.209], [9.41, 3.858, 20.395], [2.226, 6.336, 20.545], [5.808, 2.721, 24.235], [4.054, 5.12, 22.23], [0.603, 4.989, 20.038], [10.849, 3.721, 18.338], [7.555, 5.122, 22.227], [4.056, 2.398, 22.422], [5.805, 5.162, 24.185], [4.056, 3.87, 23.813], [9.309, 2.722, 24.239], [2.305, 1.287, 22.708], [7.319, 3.4, 19.182], [5.808, 7.972, 24.236], [7.558, 3.869, 23.811], [2.307, 5.164, 24.192], [2.424, 4.402, 14.218], [0.238, 4.573, 14.93], [10.205, 0.261, 15.652], [3.386, 7.848, 14.81], [8.014, 6.058, 18.368], [8.881, 2.799, 16.946], [2.364, 2.369, 18.456], [8.824, 4.792, 13.432], [3.347, 2.353, 14.706], [5.814, 3.044, 14.427], [0.539, 8.859, 18.522], [5.258, 6.68, 12.67], [9.607, 4.902, 16.702], [5.686, 5.778, 16.766], [10.842, 1.076, 18.569], [0.403, 6.316, 18.358], [5.991, 9.506, 16.908], [7.598, 0.898, 18.463], [8.25, 2.643, 14.072], [6.614, 4.464, 12.644]]}, "notes_on_the_results": {"known_limit": "Where our DFT code holds a lanthanide's 4f shell in the core, it uses pslibrary's PAW files with an added f projector. That projector was set by agreement with VASP, so a repeat in VASP isn't wholly independent. "}, "run_times": ["melt and quench of 2 cells with the learned potential PET-MAD, 64 runs (164 atoms): 2,838 to 6,521 s each on 4 vCPUs (AMD EPYC, Intel Xeon).", "r²SCAN relaxation in our DFT code, 127 runs (164 atoms): 148 to 838 s each on 16 vCPUs (AMD EPYC, Intel Xeon).", "HSE06 single point in our DFT code, 4 runs (164 atoms): 502 to 893 s each on 16 vCPUs (AMD EPYC, Intel Xeon)."]}